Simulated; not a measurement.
{"material": "amorphous SiO₂/largely crystalline HfO₂ with an oxide layer of 75% Ba and 25% Sc", "family": "dipole layers between amorphous silica and largely crystalline hafnia", "design": {"dopant": "Ba", "codopant": "Sc", "share": 25}, "added_cations_1e14_per_cm2": {"Ba": 5.44, "Sc": 1.81}, "method": "Learned potentials made this structure. NEP89 quenched the two films, and PET-MAD relaxed them, and then, with every mass set to 25 u, melted the middle of the stack at 5000 K, held it at 3200 K for 4.5 ps, cooled it to 1400 K in 9 ps and then to 100 K, and relaxed it. r²SCAN at 500 eV (PAW, Γ point, dipole correction) then relaxed it for up to 12 steps, towards 0.12 eV/Å. Atoms tagged 0 stayed where the potentials put them, and those tagged 2 moved as one body. The undoped stacks' and crystalline oxides' values were calculated beforehand in the DFT code, with the same PAW files. A threshold shift is the vacuum step of a blank, which is the same stack with a layer of HfO₂, less this stack's.", "check_against_measurements": "This method missed its check: for six elements, differences between mean shifts were 0.32 V off, where 0.25 was allowed and predicting no change gives 0.44. That supports a large change's direction, and not its size. The other quantities are unchecked. No measured shift was compared for Ba. Measured with Sc alone, in other stacks: −0.05 V for a whole film of its oxide, with fixed charge taken out (Adachi et al., ECS Transactions 11(4), 157, 2007).", "limits": "There is no silicon channel, gate metal or fixed charge, and the layer was put at the interface by hand. The potentials have no explicit long-range electrostatics. PET-MAD's energies favour large dipoles more than r²SCAN's do, so it probably exaggerates differences between layers. The slab's free faces can set its gap. The melt's height is fixed by an assumed volume for each oxide, which the added thickness mostly repeats.", "note": "This is one small glass. Its step scatters from glass to glass by 0.6 to 1.2 V, depending on the layer, so only the mean of many is a prediction. A state's shares are as the DFT code divides it among the atoms, and another division would give other shares.", "zero_of_the_shifts": "The blank only adds HfO₂ to HfO₂, which should shift nothing, yet its vacuum step lies 0.26 ± 0.05 V from that of the stack with no layer, for an unknown cause. So the zero of these shifts is unsure by about that much, and those from the blank were mostly more negative than the measured ones.", "threshold_shift_of_all_cells_V": {"mean": -1.13, "standard_error": 0.088, "cells": 126, "mean_from_the_stack_with_no_layer": -0.873}, "r2SCAN": {"vacuum_step_hafnia_less_silica_eV": -0.318, "slab_gap_eV": 3.972, "highest_filled_state_shares": {"Si": 0.03, "O": 0.92, "Hf": 0.01, "Ba": 0.03, "Sc": 0.0}, "lowest_empty_state_shares": {"Si": 0.23, "O": 0.63, "Hf": 0.03, "Ba": 0.11, "Sc": 0.0}, "threshold_shift_V": -0.93, "largest_force_left_eV_per_angstrom": 0.118, "dopants": {"Ba": {"effective_coordination_number": 5.54, "oxygen_bond_angstrom": 2.705, "share_of_its_oxygens_on_Si": 0.56, "share_of_its_oxygens_on_Hf": 0.64}, "Sc": {"effective_coordination_number": 5.47, "oxygen_bond_angstrom": 2.076, "share_of_its_oxygens_on_Si": 0.42, "share_of_its_oxygens_on_Hf": 0.75}}, "Si_O_Si_bridges": 42, "oxygens_on_one_Si": 12, "O_O_bonds": 0}, "structure_from_the_learned_potentials": {"cell_angstrom": [10.5, 10.5, 29.0], "elements": "Si O O O O O O Si O Si O O Si O Si Si O O O O O O O Si O Si Si Si O Si O O Si O Si O O O Si Si O O O O O O Si Si O O O O O O Si Si O O O O O Si Si O O O O Si O Si O Si Hf O O Hf O O Hf Hf Hf O O Hf O O Hf O O O O O O Hf Hf O O Hf O O O O O O O O Hf O O Hf O O Hf Hf O O Hf O O O O O O Hf O Hf O O O Hf O O O Hf Hf Hf Hf O O O O O Hf Hf O O Ba Sc Ba O O Ba Ba Ba O O O O O Sc Ba", "tags": "11101010101011101001100101010110001111101001011000011100110100110100000121111222111222112121221211121112111222122122121122212111121221212121222211111111111111111", "positions_angstrom": [[4.855, 3.724, 13.102], [1.528, 8.402, 9.412], [6.719, 5.782, 12.062], [4.388, 4.452, 5.889], [2.373, 8.937, 14.781], [7.135, 4.186, 5.822], [3.508, 0.687, 13.704], [8.097, 5.47, 6.197], [4.376, 5.324, 12.598], [2.338, 1.19, 5.633], [6.344, 1.446, 9.642], [5.652, 2.505, 7.266], [5.527, 7.144, 9.418], [5.279, 7.799, 10.949], [5.241, 6.191, 11.52], [0.326, 8.301, 8.258], [8.07, 9.128, 11.253], [5.387, 7.601, 7.866], [7.51, 8.94, 6.8], [7.448, 9.339, 13.87], [1.947, 3.954, 11.385], [2.685, 3.723, 7.601], [7.8, 0.941, 7.39], [8.159, 5.203, 11.556], [9.202, 10.196, 5.244], [5.641, 1.396, 11.165], [0.176, 9.542, 5.576], [2.119, 2.57, 10.696], [9.549, 5.746, 5.496], [3.102, 0.259, 12.203], [2.706, 6.131, 14.78], [5.148, 8.707, 5.605], [6.307, 1.23, 8.038], [0.181, 9.492, 7.19], [1.591, 8.206, 11.099], [5.983, 3.676, 14.218], [9.477, 8.248, 9.18], [0.061, 8.594, 11.564], [7.342, 5.286, 8.867], [5.132, 10.328, 5.861], [7.129, 6.797, 9.4], [1.743, 5.409, 5.661], [5.978, 4.854, 8.103], [8.827, 4.029, 12.363], [0.517, 6.892, 7.468], [3.331, 2.221, 9.582], [2.408, 7.574, 15.526], [0.481, 6.482, 5.894], [0.49, 7.967, 5.108], [2.345, 2.781, 5.176], [3.814, 0.568, 5.316], [9.226, 0.553, 12.779], [2.521, 9.314, 11.826], [9.061, 6.521, 11.24], [2.765, 4.144, 6.031], [6.256, 7.944, 6.536], [7.817, 4.389, 10.109], [4.809, 5.749, 9.989], [8.501, 5.274, 7.773], [4.408, 0.39, 11.227], [6.557, 0.323, 5.198], [7.849, 10.387, 6.129], [7.907, 10.13, 12.574], [1.979, 6.776, 11.678], [1.267, 0.123, 5.004], [0.992, 2.436, 9.401], [5.297, 0.058, 7.487], [2.272, 2.344, 8.346], [1.971, 1.234, 7.217], [5.749, 4.013, 6.712], [7.004, 6.656, 5.917], [9.221, 8.081, 10.793], [10.012, 2.213, 23.561], [4.91, 0.15, 19.412], [6.946, 3.959, 20.238], [0.558, 5.77, 19.948], [7.141, 5.521, 18.094], [3.614, 3.962, 23.988], [2.171, 7.461, 22.466], [4.762, 5.71, 23.554], [3.17, 7.29, 18.659], [2.35, 9.224, 18.508], [7.107, 2.289, 18.183], [10.01, 5.712, 23.57], [6.012, 5.711, 21.969], [6.054, 0.46, 23.935], [0.446, 2.152, 19.867], [8.37, 0.657, 16.12], [8.862, 7.464, 23.996], [0.882, 1.657, 15.068], [8.865, 0.469, 23.996], [10.14, 9.599, 17.832], [8.863, 3.961, 23.991], [4.76, 9.208, 23.56], [0.587, 9.273, 19.666], [0.761, 9.206, 21.984], [9.649, 2.256, 18.241], [8.452, 3.883, 18.408], [1.845, 3.973, 20.347], [0.805, 3.964, 23.934], [7.269, 7.421, 20.338], [4.236, 2.534, 19.105], [9.921, 0.402, 19.989], [3.289, 9.209, 22.172], [10.072, 7.444, 19.534], [1.722, 5.703, 18.275], [1.043, 5.104, 16.061], [8.541, 2.214, 22.172], [0.805, 0.462, 23.934], [7.427, 7.463, 22.463], [9.759, 4.188, 19.893], [3.613, 7.46, 23.987], [10.012, 9.212, 23.571], [6.062, 5.855, 19.759], [8.54, 9.215, 22.185], [3.286, 5.711, 22.171], [8.658, 0.47, 18.014], [0.768, 2.211, 21.979], [4.33, 5.397, 18.767], [7.265, 0.48, 20.349], [0.76, 5.715, 21.982], [3.292, 2.21, 22.178], [6.054, 3.967, 23.935], [5.999, 2.041, 19.82], [3.614, 0.459, 23.991], [3.155, 0.678, 18.557], [1.939, 0.525, 20.331], [3.655, 0.98, 16.62], [3.594, 7.487, 16.702], [7.428, 0.464, 22.468], [2.004, 7.364, 20.362], [8.539, 5.714, 22.181], [6.053, 7.457, 23.93], [6.296, 9.205, 19.808], [7.425, 3.964, 22.462], [2.718, 2.01, 15.146], [4.76, 2.211, 23.567], [2.648, 3.837, 16.455], [6.014, 2.217, 21.984], [1.75, 2.15, 18.368], [0.804, 7.463, 23.944], [6.015, 9.207, 21.977], [2.176, 3.96, 22.462], [2.177, 0.46, 22.464], [5.218, 2.867, 11.74], [3.391, 3.438, 13.766], [4.961, 5.216, 15.998], [2.871, 3.886, 18.574], [8.883, 7.422, 17.262], [7.213, 9.412, 18.061], [0.608, 4.613, 14.26], [9.171, 2.029, 10.673], [5.863, 10.297, 15.548], [10.491, 9.82, 14.753], [0.881, 7.169, 16.124], [1.938, 1.318, 11.69], [4.911, 7.725, 19.5], [6.838, 0.824, 12.08], [9.669, 4.739, 16.933], [2.086, 5.216, 12.923], [9.04, 2.826, 14.593]]}, "structure_after_r2SCAN": {"cell_angstrom": [10.5, 10.5, 29.0], "elements": "Si O O O O O O Si O Si O O Si O Si Si O O O O O O O Si O Si Si Si O Si O O Si O Si O O O Si Si O O O O O O Si Si O O O O O O Si Si O O O O O Si Si O O O O Si O Si O Si Hf O O Hf O O Hf Hf Hf O O Hf O O Hf O O O O O O Hf Hf O O Hf O O O O O O O O Hf O O Hf O O Hf Hf O O Hf O O O O O O Hf O Hf O O O Hf O O O Hf Hf Hf Hf O O O O O Hf Hf O O Ba Sc Ba O O Ba Ba Ba O O O O O Sc Ba", "tags": "11101010101011101001100101010110001111101001011000011100110100110100000121111222111222112121221211121112111222122122121122212111121221212121222211111111111111111", "positions_angstrom": [[4.804, 3.71, 13.029], [1.537, 8.427, 9.37], [6.689, 5.826, 12.062], [4.388, 4.452, 5.889], [2.236, 8.947, 14.525], [7.135, 4.186, 5.822], [3.54, 0.692, 13.615], [8.097, 5.47, 6.197], [4.342, 5.319, 12.552], [2.338, 1.19, 5.633], [6.365, 1.443, 9.637], [5.652, 2.505, 7.266], [5.526, 7.156, 9.417], [5.258, 7.806, 10.94], [5.21, 6.2, 11.501], [0.326, 8.301, 8.258], [8.073, 9.169, 11.194], [5.387, 7.601, 7.866], [7.51, 8.94, 6.8], [7.468, 9.276, 13.819], [1.784, 3.863, 11.359], [2.685, 3.723, 7.601], [7.8, 0.941, 7.39], [8.13, 5.248, 11.561], [9.202, 10.196, 5.244], [5.624, 1.385, 11.14], [0.176, 9.542, 5.576], [2.066, 2.496, 10.677], [9.549, 5.746, 5.496], [3.117, 0.199, 12.143], [2.619, 6.155, 14.623], [5.148, 8.707, 5.605], [6.307, 1.23, 8.038], [0.181, 9.492, 7.19], [1.599, 8.191, 11.044], [5.906, 3.643, 14.167], [9.475, 8.237, 9.164], [0.081, 8.612, 11.526], [7.337, 5.303, 8.862], [5.132, 10.328, 5.861], [7.128, 6.818, 9.38], [1.743, 5.409, 5.661], [5.978, 4.854, 8.103], [8.779, 4.073, 12.373], [0.517, 6.892, 7.468], [3.317, 2.244, 9.588], [2.294, 7.614, 15.318], [0.481, 6.482, 5.894], [0.49, 7.967, 5.108], [2.345, 2.781, 5.176], [3.814, 0.568, 5.316], [9.174, 0.579, 12.744], [2.602, 9.237, 11.747], [9.038, 6.563, 11.259], [2.765, 4.144, 6.031], [6.256, 7.944, 6.536], [7.797, 4.429, 10.119], [4.808, 5.756, 9.968], [8.501, 5.274, 7.773], [4.395, 0.376, 11.132], [6.557, 0.323, 5.198], [7.849, 10.387, 6.129], [7.882, 10.124, 12.543], [1.945, 6.726, 11.547], [1.267, 0.123, 5.004], [0.968, 2.369, 9.361], [5.297, 0.058, 7.487], [2.272, 2.344, 8.346], [1.971, 1.234, 7.217], [5.749, 4.013, 6.712], [7.004, 6.656, 5.917], [9.225, 8.109, 10.779], [9.874, 2.257, 23.338], [4.776, 0.197, 19.222], [6.826, 4.006, 20.017], [0.418, 5.807, 19.735], [6.982, 5.572, 17.869], [3.477, 4.006, 23.765], [2.034, 7.504, 22.243], [4.625, 5.754, 23.331], [3.029, 7.335, 18.446], [2.206, 9.266, 18.302], [6.924, 2.356, 17.958], [9.873, 5.756, 23.347], [5.874, 5.755, 21.746], [5.916, 0.504, 23.712], [0.306, 2.208, 19.654], [8.256, 0.707, 16.002], [8.725, 7.507, 23.774], [0.816, 1.649, 14.926], [8.728, 0.513, 23.773], [9.976, 9.62, 17.651], [8.726, 4.005, 23.768], [4.623, 9.252, 23.337], [0.457, 9.3, 19.463], [0.624, 9.249, 21.762], [9.471, 2.298, 18.07], [8.284, 3.929, 18.228], [1.702, 4.017, 20.13], [0.668, 4.008, 23.711], [7.128, 7.464, 20.111], [4.074, 2.57, 18.956], [9.799, 0.437, 19.79], [3.152, 9.253, 21.949], [9.932, 7.475, 19.324], [1.59, 5.735, 18.055], [0.93, 5.158, 15.924], [8.404, 2.257, 21.949], [0.668, 0.506, 23.711], [7.29, 7.506, 22.24], [9.615, 4.246, 19.688], [3.476, 7.504, 23.764], [9.875, 9.256, 23.348], [5.919, 5.906, 19.548], [8.403, 9.258, 21.962], [3.148, 5.755, 21.948], [8.502, 0.49, 17.904], [0.631, 2.255, 21.756], [4.19, 5.445, 18.553], [7.156, 0.522, 20.094], [0.622, 5.759, 21.76], [3.155, 2.253, 21.955], [5.917, 4.011, 23.712], [5.853, 2.08, 19.606], [3.477, 0.502, 23.768], [3.018, 0.714, 18.388], [1.804, 0.567, 20.126], [3.566, 1.006, 16.472], [3.471, 7.558, 16.5], [7.291, 0.507, 22.245], [1.865, 7.406, 20.139], [8.402, 5.757, 21.958], [5.916, 7.501, 23.707], [6.145, 9.241, 19.594], [7.288, 4.008, 22.24], [2.633, 2.033, 15.022], [4.623, 2.254, 23.344], [2.535, 3.862, 16.273], [5.877, 2.261, 21.761], [1.601, 2.184, 18.154], [0.667, 7.507, 23.721], [5.877, 9.25, 21.754], [2.039, 4.004, 22.239], [2.04, 0.503, 22.241], [5.198, 2.868, 11.672], [3.321, 3.433, 13.634], [4.855, 5.274, 15.864], [2.744, 3.92, 18.382], [8.705, 7.462, 17.061], [7.044, 9.438, 17.836], [0.531, 4.619, 14.128], [9.175, 2.089, 10.718], [5.804, 10.427, 15.39], [10.363, 9.824, 14.752], [0.77, 7.215, 15.931], [1.912, 1.214, 11.629], [4.77, 7.768, 19.274], [6.77, 0.801, 12.108], [9.544, 4.784, 16.759], [2.011, 5.187, 12.83], [8.968, 2.831, 14.588]]}, "run_times": ["melt and quench of 2 cells with the learned potential PET-MAD, 64 runs (161 atoms): 2,143 to 4,355 s each on 4 vCPUs (AMD EPYC, Intel Xeon).", "r²SCAN relaxation, 127 runs (161 atoms): 105 to 1,159 s each on 16 vCPUs (AMD EPYC, Intel Xeon).", "HSE06 single point, 4 runs (161 atoms): 403 to 1,160 s each on 16 vCPUs (AMD EPYC, Intel Xeon)."]}